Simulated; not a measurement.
{"formula": "Gd4Te3Se4", "space_group": "C2/m", "property": "refractive index and optical absorption", "method": {"name": "r²SCAN+rVV10 by independent particles, moved to HSE06's gap, without excitons, local fields, phonons or spin–orbit coupling", "program": "dft", "known_error": "We have no test on magnets, and in our tests on 54 other crystals with direct gaps over 1.2 eV, it missed the refractive index measured below the gap by 3% on average."}, "notes": ["Spin–orbit coupling, which is left out, narrows the band gap by an estimated 0.08 eV, and may move the onsets by as much.", "The onsets share the error of HSE06's gap. In our tests on 150 semiconductors to which it gave 1 to 4 eV, HSE06 missed the measured gap by 0.3 eV on average, and was up to about 1 eV too narrow in ionic ones.", "Coordinates of k are in the reciprocal axes of the conventional cell.", "The remaining notes are on the crystal's structure and ground state.", "The gap in r²SCAN+rVV10 is typically 20 to 30% too narrow, by our tests.", "r²SCAN+rVV10 can choose the wrong magnetic order, or give one to a crystal that really has none."], "values": {"refractive_index_at_long_wavelengths": 2.79, "electronic_permittivity": 7.76, "refractive_index_at_589_nm": 3.21, "refractive_index_at_589_nm_by_polarisation": {"along b": 3.06, "at 53° from c": 3.11, "at 37° from a": 3.43}, "birefringence_at_long_wavelengths": 0.167, "birefringence_at_589_nm": 0.367, "abbe_number": null, "onset_of_direct_absorption_at_1_per_μm_eV": 2.26, "onset_above_band_gap_eV": 0.14, "onset_of_direct_absorption_at_10_per_μm_eV": 2.7, "direct_absorption_at_589_nm_per_μm": 0, "efficiency_of_an_ideal_solar_cell_0.5_μm_thick_by_direct_absorption_percent": 16.2}, "structure": {"cell": {"a": 7.038, "b": 14.023, "c": 7.018, "beta": 105.41}, "sites": [["Gd", "8j", 0.2407, 0.3426, 0.7443], ["Te", "2a", 0, 0, 0], ["Te", "4i", 0.3769, 0, 0.6249], ["Se", "4g", 0, 0.2897, 0], ["Se", "4h", 0, 0.2046, 0.5]], "relaxed_in": "r²SCAN+rVV10", "starting_structure": "a calculated one, made by putting other elements into a structure from the Materials Project or the Crystallography Open Database and relaxing it with the learned potential PET-OMat"}, "ground_state": {"method": "r²SCAN+rVV10", "program": "dft", "energy_above_hull_meV_per_atom": 19, "magnetic_order": "antiferromagnetic"}, "notes_on_the_results": {"notes": ["Every transition is moved up by 0.44 eV, which makes the least direct gap 2.22 eV, as in HSE06. The band gap in HSE06 is 2.12 eV, and without phonons nothing is absorbed between the two.", "The transition across r²SCAN+rVV10's least direct gap, at a point near k = (0.28, 0, −0.29), is weak: its Kane energy 2|p|²/m is 0.07 eV, as a mean over polarisations. The first transition at that point whose mean Kane energy is 1 eV or more lies 0.67 eV higher.", "Some polarisation reaches 1 per μm at 2.24 eV, and at 2.40 eV all of them do, a spread of 0.16 eV. The first polarisation lies at 37° from a and the last at 52° from c, 90° apart.", "Up to 9 eV, the mean ε₂, smoothed by 0.1 eV, has peaks of 7.0 at 3.1 eV, 10 at 4.6 eV and 9.1 at 5.7 eV.", "The mean index rises by 0.3882 from 656 to 486 nm, for an Abbe number of 5.7, which doesn't count, since the crystal absorbs at or near those wavelengths.", "Sunlight (AM1.5G) offers 12.0 mA/cm² above the band gap of 2.12 eV, of which a film 500 nm thick on a mirror, with no reflection at its front, absorbs 9.7 by direct transitions. With only the radiative loss of a perfect absorber with that gap, a film's efficiency would be 16.2%.", "In a magnet one shift for all transitions is crude, and those within an ion's own shell, which colour many such crystals, are missing. Local fields, which are strong in a molecule or a molecular ion, would lower the index most along its bonds, and can halve the birefringence. If p, d or f levels of Te form a band edge, spin–orbit coupling mixes them, which can brighten a weak or forbidden transition, though not one that parity forbids, and can shrink the spread between polarisations. r²SCAN+rVV10 misplaces the f levels of Gd, so the transitions from or to them are unreliable."]}, "run_times": {"this_property": ["HSE06 single point with band energies (11 atoms, 3×3×3 k-mesh, bands at 10 k-points, spin-polarised): 40 s on 16 vCPUs (AMD EPYC).", "PBEsol+U single point (11 atoms, 8 k-points, spin-polarised): 12 s on 4 vCPUs (Intel Xeon).", "HSE06 single point (11 atoms, 3×3×3 k-mesh, spin-polarised): 71 s on 16 vCPUs (Intel Xeon).", "r²SCAN+rVV10 single point with independent-particle optics (11 atoms, 135 k-points, 199 bands, k·p interpolation between the k-points, spin-polarised): 4.5 min on 16 vCPUs (Intel Xeon).", "r²SCAN+rVV10 single point with independent-particle optics (11 atoms, 135 k-points, 1 k-point for the optics, 70 empty bands, spin-polarised): 3.0 min on 16 vCPUs (Intel Xeon).", "Together these used 2.5 vCPU-hours."]}}